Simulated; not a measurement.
{"series": "Knocking atoms off Si(100)-(2×1), with one H on each dimer atom, then modified (H replaced by I: 1 in the cell, or 0.8 per nm²), along the normal", "what_changes": "the kicked atoms", "about": "These values are gathered from the members' own records, and the series may have further members that aren't given here. A pair of members is compared in the methods that have both. The methods disagree on it if two put it in opposite orders, each by more than any stated margin, and it's otherwise too close to tell if one is within that margin. Signs are counted likewise. A percentage is null where the mean size is within the margin. Agreement between methods doesn't show that they're right.", "quantities": [{"quantity": "the least kick that takes it off, in eV", "methods_and_checks": ["Molecular dynamics in r²SCAN in VASP, on few k-points, with each threshold found to within 3%. Where surfaces are compared, each has one site, chosen for its few bonds to the host, and beside a foreign atom if any is. It needn't be the easiest site. A group's atoms all get the same velocity, and the threshold for a recoil of just one of them could be quite different. A sample was searched again in other functionals. Three thresholds in r²SCAN were checked against electron-beam damage. A threshold's largest part is the energy to free an atom, which was checked by 24 elements' cohesive energies, without zero-point or spin–orbit terms. In r²SCAN those are a mean of 0.36 eV (6%) off, and the differences between elements 0.51 eV (25%), of which 94% have the right sign. The three thresholds meet the marks that were set beforehand, but those differences miss theirs, of 20%, so a comparison between elemental solids is rough."], "members": [{"member": "I from atom 78, with 1 bond to Si", "r²SCAN": 4.14}, {"member": "SiI from atom 64, with 3 bonds to Si", "note": "A weaker kick tears the group apart, so this doesn't show how strongly its leading atom is held. Its own record lists doubts.", "r²SCAN": 32.1}]}, {"quantity": "the frozen removal energy, in eV", "methods_and_checks": ["In VASP, on few k-points. The energy to take the kicked atoms far away with every atom frozen, theirs and the slab's, as single points on the r²SCAN structure. The slab and the free atoms are each neutral, and each the lowest that a few starting spins led to. The other methods start from r²SCAN's electronic states, and only rVV10 has long-range dispersion. Nothing relaxes, so it's more than a desorption energy. It can't be measured."], "members": [{"member": "I from atom 78, with 1 bond to Si", "r²SCAN": 3.07, "r²SCAN+rVV10": 3.22, "PBEsol": 3.3, "RPBE": 2.79, "HSE06": 3.07}, {"member": "SiI from atom 64, with 3 bonds to Si", "note": "Its own record lists doubts.", "r²SCAN": 6.42, "r²SCAN+rVV10": 6.69, "PBEsol": 6.44, "RPBE": 5.64, "HSE06": 6.5}], "agreement": {"margin": 0.1, "all methods": {"on_each_member's_sign": {"agree": 2, "disagree": 0}, "on_each_pair's_order": {"agree": 1, "disagree": 0}}, "r²SCAN+rVV10 against r²SCAN": {"on_each_member's_sign": {"agree": 2, "disagree": 0}, "on_each_pair's_order": {"agree": 1, "disagree": 0}, "mean_difference": 0.21, "mean_absolute_difference_as_percent_of_the_mean_size": 4.4, "mean_absolute_difference_in_changes_between_members_as_percent_of_their_mean_size": 3.6}, "PBEsol against r²SCAN": {"on_each_member's_sign": {"agree": 2, "disagree": 0}, "on_each_pair's_order": {"agree": 1, "disagree": 0}, "mean_difference": 0.125, "mean_absolute_difference_as_percent_of_the_mean_size": 2.6, "mean_absolute_difference_in_changes_between_members_as_percent_of_their_mean_size": 6.3}, "RPBE against r²SCAN": {"on_each_member's_sign": {"agree": 2, "disagree": 0}, "on_each_pair's_order": {"agree": 1, "disagree": 0}, "mean_difference": -0.53, "mean_absolute_difference_as_percent_of_the_mean_size": 11.2, "mean_absolute_difference_in_changes_between_members_as_percent_of_their_mean_size": 14.9}, "HSE06 against r²SCAN": {"on_each_member's_sign": {"agree": 2, "disagree": 0}, "on_each_pair's_order": {"agree": 1, "disagree": 0}, "mean_difference": 0.04, "mean_absolute_difference_as_percent_of_the_mean_size": 0.8, "mean_absolute_difference_in_changes_between_members_as_percent_of_their_mean_size": 2.4}}}]}